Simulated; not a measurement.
{"formula": "TlGa2NpBr6", "space_group": "P2_1/c", "property": "Bader charges", "method": {"name": "r²SCAN+U (U = 1 eV on Np), with Bader's analysis of the density", "program": "our DFT code", "known_error": "In our tests on over 100 crystals, our DFT code's and VASP's mean charges of an element differed by 0.01 e in the median, and by about 0.3 e at most, in perchlorates, where our DFT code's match a calculation with all the electrons."}, "notes": ["A Bader charge is not an oxidation state: in a salt it's usually smaller, and in an alloy it also counts how the atoms share the space.", "Our own script averages the atoms' charges, and gives any maximum of the density on a bond between two like atoms of a non-metal or metalloid to those atoms.", "The values leave out spin–orbit coupling.", "The remaining notes are on the crystal's structure and ground state.", "The ground state's moments on neptunium are the spins alone, without the orbital moments that spin–orbit coupling brings. The real moments on neptunium, and their order, may be quite different, or they may vanish.", "With spin–orbit coupling a gap in r²SCAN+U is usually too narrow, so it needn't be nearer the real one than the gap without.", "r²SCAN+U can choose the wrong magnetic order, or give one to a crystal that really has none."], "caution": "The crystal's structure or ground state is in some doubt; see the notes after the results.", "structure": {"cell": {"a": 7.581, "b": 8.485, "c": 12.949, "beta": 122.22}, "sites": [["Tl", "2a", 0, 0, 0], ["Ga", "4e", 0.2127, 0.0582, 0.7358], ["Np", "2d", 0.5, 0, 0.5], ["Br", "4e", 0.115, 0.1536, 0.4424], ["Br", "4e", 0.2723, 0.705, 0.4126], ["Br", "4e", 0.4449, 0.0785, 0.2649]], "relaxed_in": "r²SCAN+U (U = 1 eV on Np)", "starting_structure": "a calculated one from the Alexandria database"}, "values": {"mean_charges_e": {"Tl": 0.72, "Ga": 0.69, "Np": 1.99, "Br": -0.68}, "mean_basin_volumes_Å3": {"Tl": 34.0, "Ga": 27.2, "Np": 22.3, "Br": 40.2}}, "ground_state": {"method": "r²SCAN+U", "program": "our DFT code", "energy_above_hull_meV_per_atom": 106, "magnetic_order": "ferromagnetic", "kind_of_order_is_decided_in_this_method": false}, "notes_on_the_results": {"notes": ["The remaining notes are on the crystal's structure and ground state.", "The crystal's relaxation moved far from the starting structure.", "The magnetic order is undecided, since the lowest states are too close to rank with confidence. The spins lie 7.6 Å or more apart and hardly couple, so they would be paramagnetic at all but the lowest temperatures."]}, "run_times": {"this_property": ["Our DFT code, r²SCAN+U single point with Bader charges (20 atoms, 64 k-points, spin-polarised): 1.9 min on 16 vCPUs (Intel Xeon)."]}}